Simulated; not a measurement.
{"property": "XPS core-level shifts at a defect", "host": "silicon", "formula": "Si", "space_group": "Fd-3m", "defect": "Ga on a site of Si next to an interstitial Li", "symbol": "Ga_Si–Li_i(0)", "charge": 0, "series": ["Core-level shifts of Ga in silicon", "Core-level shifts of Li in silicon", "Core-level shifts of the host's atoms around a guest on a site of Si next to an interstitial Li in silicon"], "method": "Every value is calculated by DFT, and not measured, in the plane-wave PAW program VASP 6.6.1. The cell has 216 sites, on a lattice from r²SCAN in our DFT code, with one mean-value k-point, a cutoff of 410 eV, a finer grid for the density than usual and the PAW files Ga_d_GW, Li_GW and Si_GW. The start is the lowest state of this charge in an earlier search of many sites, shapes and spins, in r²SCAN and HSE06. Its relaxation is in the meta-GGA r²SCAN, as a closed shell. That state's bonds, charges and core levels are used to choose at most three atoms, within 5.5 Å of the defect. On that structure, r²SCAN, the screened hybrid HSE06 and the GGA PBEsol give each one's binding energy as the difference of two total energies (ΔSCF), without and with a whole core hole. Its electron leaves the cell, the valence electrons relax, and the atoms and the other core electrons are held. The hole has no spin, and there is no spin–orbit coupling. Such an energy holds a constant of the PAW file, so only its shift is given, from a reference in the same supercell. Our own code aligns each cell with the perfect one by its far atoms' core levels, and takes out the potential of a charged defect's images, as Kumagai and Oba's point charges (Phys. Rev. B 89, 195205) in the crystal's calculated static permittivity. The warm-ups start from neutral atoms' density, which in a charged cell draws a harmless warning from VASP's mixer (BRMIX).", "definitions": "A positive shift is to a higher binding energy. It's that between two peaks of one sample, with one Fermi level, in the limit of few defects. A defect that moves the Fermi level also moves all the peaks together, which isn't counted. A charged defect's own potential is counted, with no screening by free carriers or by a nearby defect of the other sign. The initial-state part is from the Kohn–Sham core level in the ground state, and the screening part is the rest, which is negative where the electrons screen the hole better than at the reference. The final state is the one that an SCF with a closed shell reached, and there are no satellites, widths or intensities. Few atoms lie beside a dilute defect, so a shift doesn't show that its peak could be seen. A small v is a vacancy.", "lab_check": "This method missed its lab check, whose mark was a mean miss of 25%. On 36 shifts of a host's atom with one or two known bonds changed, r²SCAN's mean miss was 0.63 eV, or 56% of the measured shifts' mean size (59% in HSE06 and 52% in PBEsol). Of the 34 that were measured at 0.3 eV or more, it gave 33 the right sign and 1 almost no shift, but it gave the smaller shift of Si–H in silicon the wrong sign. All are lines of O, C, Si, Ge or As, so no metal's line was checked, and none was measured at a lone defect in a bulk crystal. They are of the same bond at a surface, at an interface or in a film, where its strain, screening and charge differ. Our shift was too large in 13 of the 14 where our defect was charged (mostly O–H), and too small in 15 of the 22 where it was neutral. On 6 shifts between two forms of a guest, mostly in heavily doped or implanted samples, r²SCAN's mean miss was 2.55 eV (89%), with every sign right. Most of that miss is from two shifts in SiO₂ between forms of opposite charge, which it made about 2.5 times too large.", "known_error": "In our tests in r²SCAN, a cell about twice as large moved 35 shifts at 16 charged defects by a mean 0.02 eV (1.5% of their mean size) and at most 0.08, and 12 shifts at 6 neutral ones by a mean 0.04 eV (6%) and at most 0.15, at a deep defect in silicon. A cutoff of 600 eV with harder PAW files for the light elements moved 20 shifts by a mean 0.01 eV (0.7%). Like atoms' core levels in the perfect cells differ by up to 0.04 eV, and mostly by under 0.01, so a shift of under 0.1 eV means little. Searching 61 defects again, with three times the random moves, found a lower state at 7 of their 183 stable charges (4%).", "notes": ["With one k-point, atoms that should be alike beside a deep defect in silicon can differ in their places and shifts, and the most shifted of them is the one given. ", "In our tests on a few gas molecules, the frozen core of this PAW file for Si made Si 2p shifts about 10% larger than all-electron ΔSCF's in PySCF with bonds to F or Cl, and about 20% with bonds to O."], "lines": [{"line": "Ga 2p", "atom": "Ga1", "which": "the defect's own Ga", "neighbours_in_r²SCAN": "4 Si at 2.34 to 2.44 Å and 1 Li at 2.39 Å", "against": "the line of Ga_Si(-1) in the same crystal", "shift_eV": {"r²SCAN": 0.58, "HSE06": 0.59, "PBEsol": 0.54}, "agreement_between_methods": "The three methods agree on the sign. They span 0.05 eV, or 9% of their mean size.", "parts_in_r²SCAN_eV": {"initial_state": 0.58, "screening": 0.0}, "alignment_and_images_included_in_r²SCAN_eV": 0.22, "reference_sites_in_r²SCAN": [{"neighbours": "4 Si at 2.38 Å"}]}, {"line": "Li 1s", "atom": "Li2", "which": "the defect's own Li", "neighbours_in_r²SCAN": "1 Ga at 2.39 Å and 9 Si at 2.48 to 2.79 Å", "against": "the line of Li_i(+1) in the same crystal", "shift_eV": {"r²SCAN": -0.51, "HSE06": -0.53, "PBEsol": -0.47}, "agreement_between_methods": "The three methods agree on the sign. They span 0.06 eV, or 12% of their mean size.", "parts_in_r²SCAN_eV": {"initial_state": -0.54, "screening": 0.03}, "alignment_and_images_included_in_r²SCAN_eV": -0.22, "reference_sites_in_r²SCAN": [{"neighbours": "10 Si at 2.44 to 2.75 Å"}]}, {"line": "Si 2p", "atom": "Si4", "which": "the Si whose bonds the defect changes most, or one of several such, which is on or near a site of its own, 2.4 Å from the nearest part of the defect", "neighbours_in_r²SCAN": "3 Si at 2.35 to 2.38 Å, 1 Ga at 2.43 Å and 1 Li at 2.70 Å", "against": "the line of Si in the perfect crystal", "shift_eV": {"r²SCAN": -0.27, "HSE06": -0.28, "PBEsol": -0.23}, "agreement_between_methods": "The three methods agree on the sign. They span 0.05 eV, or 19% of their mean size.", "parts_in_r²SCAN_eV": {"initial_state": -0.23, "screening": -0.04}, "alignment_and_images_included_in_r²SCAN_eV": 0.0, "reference_sites_in_r²SCAN": [{"neighbours": "4 Si at 2.36 Å"}]}], "structure_in_r²SCAN": {"shape": "One Ga lies on a 4-fold site of Si, with 4 Si at 2.34 to 2.44 Å and 1 Li at 2.39 Å. One Li lies between the sites, with 1 Ga at 2.39 Å and 9 Si at 2.48 to 2.79 Å. Those two atoms are 2.39 Å apart.", "largest_force_eV_per_Å": 0.02, "triplet_above_the_closed_shell_at_this_structure_and_k_point_eV": 1.07, "nearest_and_most_shifted_atoms": {"columns": "atom, x, y and z (Å from the defect's middle), and initial-state shift (eV; Ga 2p, Li 1s and Si 2p) from its own site in the perfect crystal, or for one of the defect's own atoms from its reference", "rows": ["Ga1 0.692 0.687 0.691 +0.58", "Li2 -0.692 -0.687 -0.691 -0.54", "Si3 2.042 2.039 2.045 -0.34", "Si4 2.004 -0.763 -0.758 -0.23", "Si5 -0.760 2.001 -0.759 -0.23", "Si6 -0.759 -0.763 2.004 -0.22", "Si7 -2.155 0.671 -2.156 +0.16", "Si8 0.672 -2.156 -2.154 +0.16", "Si9 -2.155 -2.158 0.674 +0.16", "Si10 -3.476 -0.748 -0.745 +0.18", "Si11 -0.745 -0.748 -3.476 +0.18", "Si12 -0.745 -3.479 -0.744 +0.18", "Si13 3.361 3.358 0.629 -0.10", "Si14 3.362 0.626 3.362 -0.10", "Si15 0.629 3.359 3.362 -0.10", "Si16 3.346 0.603 -2.115 -0.06"]}, "references": {"Ga_Si(-1)": "One Ga lies on a 4-fold site of Si, with 4 Si at 2.38 Å.", "Li_i(+1)": "One Li lies between the sites, with 10 Si at 2.44 to 2.75 Å."}, "primitive_cell_Å": ["0.0000 2.7221 -2.7221", "-2.7221 -2.7221 0.0000", "0.0000 2.7221 2.7221"], "supercell_matrix": [[-3, -6, -3], [-3, 0, 3], [-3, 0, -3]], "nearest_image_Å": 16.3}, "run_times": ["r²SCAN relaxation in VASP, with core levels and a triplet's single point, 3 runs (216 to 217 atoms): 584 to 1,546 s each on 16 vCPUs (AMD EPYC, Intel Xeon).", "r²SCAN relaxation of the perfect cell in VASP, with core levels (216 atoms): 643 s on 16 vCPUs (AMD EPYC).", "r²SCAN single point in VASP, and its Bader charges in critic2 (216 atoms): 1,472 s on 16 vCPUs (AMD EPYC).", "r²SCAN single points without a core hole and with each, in VASP, from a semilocal warm-up, 4 runs (216 to 217 atoms): 505 to 1,328 s each on 16 vCPUs (AMD EPYC, Intel Xeon).", "HSE06 single point without a core hole, in VASP, from a semilocal warm-up, 4 runs (216 to 217 atoms): 1,165 to 1,463 s each on 16 vCPUs (AMD EPYC, Intel Xeon).", "HSE06 single point with a core hole, in VASP, from a semilocal warm-up, 6 runs (216 to 217 atoms): 1,392 to 2,173 s each on 16 vCPUs (AMD EPYC, Intel Xeon).", "PBEsol single points without a core hole and with each, in VASP, from a semilocal warm-up, 4 runs (216 to 217 atoms): 281 to 980 s each on 16 vCPUs (AMD EPYC, Intel Xeon).", "PBEsol single point without a core hole, in VASP, from a semilocal warm-up (216 atoms): 143 s on 16 vCPUs (Intel Xeon)."]}